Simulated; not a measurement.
{"film": "amorphous In–Ga–Zn oxide (In:Ga:Zn = 1:2:1)", "defect": "one added H", "method": "Plane-wave PAW DFT in VASP 6.6.1, with the potentials In_d, Ga_d_GW, Zn, O and H, at 450 eV, in a periodic amorphous cell of about 72 metal atoms, made self-consistent at the one k-point (¼, ¼, ¼). Each run begins with a rough one in PBEsol, which in a charged cell gives a BRMIX warning, as it starts from neutral atoms. Every run is a single point at a structure that r²SCAN relaxed in our DFT code, in a cell that a learned potential had quenched. A defect's structure is a minimum from a search about one site. It needn't be the lowest there, nor its charge the stable one. The cell has one defect for about 100 O, and a uniform background cancels any charge. Its O are matched to the perfect film's by the least movement, which also names any vacant site, and a distance from the defect is from the nearest of that site and its H. r²SCAN and LAK are meta-GGAs, and HSE06 is a screened hybrid. A shift is a core electron's binding energy, as XPS sees it, less its element's mean in the perfect cell. An initial-state shift has no hole, and is that of the depth of r²SCAN's 1s level, for the metals too. A shift with the hole comes from the cost in total energy of taking an electron from one atom's O 1s, In 3d, Ga 2p or Zn 2p shell and out of the cell, while the valence electrons relax, without spin, and the atoms and the other core electrons are held. That cost less the 1s level's depth is set against its mean over eight O, or two atoms of that metal, drawn at random from the perfect cell, and the difference is added to the initial-state shift. A defect's cell is aligned with the perfect one on the levels of the half of the atoms that lie furthest from the defect. The atoms described are any hydroxyl's O, the nearest metal to any H on metal and, where electrons are trapped, the nearby metal or pair of metals whose spheres gain most s electrons in r²SCAN. Beside an H, those must also match the metals that hold the electrons in our DFT code. If that leaves no O or no metal, the most changed one is added, which is that within 4 Å whose 1s level the defect moves most, up or down. In, Ga and Zn count as bonded to O within 2.65, 2.35 and 2.5 Å, and to H within 2.45, 2.2 and 2.25, and H to O within 1.3.", "film's_making": "The film is modelled by 8 cubic, periodic and stoichiometric cells of 171 atoms, with no surface and no hydrogen of their own. A learned potential cooled each from a melt, at 10 K/ps from 1,900 to 700 K, at no pressure. r²SCAN relaxed the cells to zero pressure, though a cube keeps a shear stress of about 1 GPa, and aged them: it put a vacancy (neutral, and +2) or a proton at each O, or a hydride beside each metal atom, relaxed, undid that and relaxed again, and kept any form that was over 0.04 eV lower with no O–O or metal–metal bond. A wider search can still find lower ones. A sputtered or ALD film isn't made so, and its structure may differ.", "known_errors": "An initial-state shift can have the wrong sign beside a defect: in our first 450 or so defects, r²SCAN's hole added 0.4 to 1.0 eV at a hydroxyl, and took 0.3 to 1.0 eV from a metal with trapped electrons, 0.2 ± 0.1 from a hydride's metal and 0.1 ± 0.2 from an O beside a vacancy. Beside a charged defect that was alone, with no free carriers, the shifts would be roughly 0.2 eV higher for each positive charge and lower for each negative one, which can be 100% of them, and that isn't added. The few drawn atoms leave the zero of the shifts with a hole unsure by about 0.04 eV, or 8% of a shift of 0.5 eV. In five defects' cells, a cutoff of 600 eV or four k-points moved r²SCAN's shifts by at most 0.01 eV, or 2% of their mean size. Between gases, such shifts were within about 5% of those of PySCF with all electrons, though each metal had only two or three gases. No larger cell was tried, and no second code has repeated a film.", "lab_check": "Against hydroxyls' measured O 1s shifts in eight crystalline hydroxides and oxyhydroxides, r²SCAN's were 14% (0.16 eV) off on average, mostly too small, which passes our bar of 25%. LAK's and HSE06's were 12% off. In amorphous InGaZnO₄, ZnGa₂O₄ and ZnAl₂O₄, seven separations of O 1s from a metal's line, less the same in that metal's own oxide, were 92% (0.23 eV) off in r²SCAN, which misses that bar, though the sources themselves scatter by 0.1 to 0.3 eV. The shifts of metal–metal bonds in GaSe and InSe had the right sign and were 33% too small, but are too few for a test. No shift at a vacancy or a hydride was checked.", "series": "XPS shifts: added H atoms in amorphous In–Ga–Zn oxide (In:Ga:Zn = 1:2:1)", "cell": {"name": "cell 6, site 161", "atoms_with_no_defect": "In18 Ga36 Zn18 O99", "side_Å": 13.02, "film's_density_g/cm³": 5.66}, "charge": "−1", "hydrogen_is": "H on metal", "atoms_within_4_Å_of_the_defect_or_described_below,_by_their_numbers_in_this_cell,_xyz_in_Å": "H 171: 0.00 0.00 0.00; Ga 23: -0.86 -0.29 1.33; O 85: -0.62 1.44 2.04; O 87: -0.10 -2.35 -1.17; O 144: 0.41 -1.68 2.00; O 131: -2.62 -0.23 0.48; Zn 59: 1.12 2.02 1.41; Ga 49: -0.45 -1.08 -2.44; Zn 57: 1.00 -2.75 0.49; O 162: 0.67 0.29 -2.94; O 142: 2.32 0.58 1.98; O 99: -2.02 -0.12 -2.37; O 161: 1.52 2.82 -0.33; Zn 62: -2.15 1.75 -1.74; Ga 36: 1.74 -0.89 2.90; O 74: -1.90 2.98 -0.12; O 89: -2.02 -1.04 2.77; Ga 32: -0.03 3.61 -0.97; O 149: 2.85 -2.60 -0.03; O 102: -0.83 2.88 -2.56", "about_this_form": ["This form came from a search for H on metal, which usually isn't the lowest at this charge: in r²SCAN a hydroxyl beside a metal–metal bond is often lower."], "atoms": [{"line": "O 1s of atom 144", "is": "the most changed O within 4 Å", "neighbours_(and_how_many_O_each_metal_has)": "Ga at 1.79 Å (4 O), Zn at 1.94 Å (4 O), Ga at 2.00 Å (4 O)", "from_the_defect_Å": 2.64, "in_the_perfect_film": "Ga at 1.82 Å (4 O), Ga at 1.84 Å (4 O), Zn at 1.98 Å (4 O)", "moved_from_there_Å": 0.15, "initial-state_shift_in_r²SCAN_eV": -0.16, "of_which_the_change_from_the_perfect_film_eV": -0.88, "shift_with_the_hole_eV": {"r²SCAN": -0.06, "LAK": -0.06, "HSE06": -0.06}}, {"line": "Ga 2p of atom 23", "is": "the nearest metal to an H on metal", "neighbours": "O at 1.89, 1.95, 1.99 and 2.00 Å; H at 1.61 Å; nearest metal Zn at 3.04 Å", "from_the_defect_Å": 1.61, "in_the_perfect_film": "O at 1.83, 1.84, 1.84 and 1.84 Å; nearest metal Ga at 3.06 Å", "moved_from_there_Å": 0.43, "initial-state_shift_in_r²SCAN_eV": -0.54, "of_which_the_change_from_the_perfect_film_eV": -0.64, "shift_with_the_hole_eV": {"r²SCAN": -0.74, "LAK": -0.72, "HSE06": -0.79}}], "other_atoms_within_4_Å": {"columns": "the atom (and its neighbours), its distance from the defect in Å, its initial-state shift in r²SCAN, and the change in that from the perfect film, in eV", "rows": ["O 85 (Ga2Zn) 2.58 -0.52 -0.68", "O 87 (Ga2Zn) 2.63 -0.19 -0.19", "O 131 (In3Ga) 2.67 -0.47 -0.47", "Zn 59 (4 O) 2.70 -0.66 -0.21", "Ga 49 (4 O) 2.70 -0.23 -0.02", "Zn 57 (4 O) 2.96 -0.08 -0.21", "O 162 (InGa2) 3.03 -0.27 -0.11", "O 142 (Ga2Zn) 3.10 -0.10 -0.24", "O 99 (InGaZn) 3.12 -0.30 -0.12", "O 161 (InGaZn) 3.22 -0.31 -0.10", "Zn 62 (4 O) 3.28 0.14 -0.17", "Ga 36 (4 O) 3.50 0.22 -0.34", "O 74 (In2GaZn) 3.54 -0.23 -0.10", "O 89 (InGa2) 3.58 -0.59 -0.42", "Ga 32 (5 O) 3.74 0.16 -0.11", "O 149 (InGaZn) 3.86 -0.05 -0.12", "O 102 (InGaZn2) 3.94 0.01 -0.12"]}, "initial-state_shifts_in_r²SCAN_of_the_cell's_99_O": {"mean_change_from_the_perfect_film_of_the_12_within_4_Å_eV": -0.29, "greatest_eV": {"here": 0.93, "at_the_same_sites_in_the_perfect_film": 1.08}, "number_over_+0.8_eV": {"here": 1, "at_the_same_sites_in_the_perfect_film": 3}}, "rough_addition_to_the_shifts_beside_the_defect_if_it_were_alone,_with_no_background_or_free_carriers,_as_a_point_charge_in_the_film's_calculated_static_permittivity_eV": -0.21, "mean_seconds_for_one_hole_on_16_vCPUs,_with_the_last_two_starting_from_r²SCAN's_orbitals": {"the start in PBEsol": 291, "r²SCAN": 515, "LAK": 524, "HSE06": 3100}, "run_times": ["r²SCAN ground state, with core levels and field gradients, in VASP, 2 runs (171 to 172 atoms): 723 to 1,251 s each on 16 vCPUs (AMD EPYC).", "single points with a core hole in r²SCAN, then LAK, then HSE06, in VASP, 2 runs (172 atoms): 4,345 to 4,519 s each on 16 vCPUs (AMD EPYC).", "LAK ground state, with core levels and field gradients, in VASP (172 atoms): 705 s on 16 vCPUs (Intel Xeon).", "HSE06 ground state, with core levels and field gradients, in VASP (172 atoms): 2,488 s on 16 vCPUs (AMD EPYC)."]}